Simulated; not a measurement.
{"material": "Pm-3m NdHg(110) on R-3m Bi₃Se₄(0001)", "family": "joints between two conductors", "design": {"substrate": "Bi3Se4", "film": "NdHg", "fit": 1}, "method": "One abrupt interface between two stoichiometric slabs in vacuum, at 0 K, with the film strained to the substrate. Indices are on the axes of each space group's standard setting. Each crystal was relaxed beforehand in r²SCAN+rVV10 in VASP. The learned potential PET-MAD ranked its faces and endings, and with D3 chose the arrangement, and but for magnetic metals and some other magnets set the film's thinning and inner displacements and each slab's far face, which DFT holds as they are. r²SCAN+rVV10 in our DFT code (PAW, 480 eV, dipole correction) relaxed up to 6 Å on each side of the interface, and the same atoms of each slab alone, for up to three pairs of endings. The values are those of the pair with the highest work of separation less the cost of its two cuts, which is the potential's less what the bare slabs gain in DFT.", "check_against_measurements": {"summary": "The works were compared with published values for 30 pairs. The 6 pairs of solid elements, whose values rest on estimated surface energies, were 0.27 J/m² off (root mean square), but the 24 of a metal on a carbide, nitride or boride, mostly measured as liquid drops and then raised by 28% (the median by which the solid metals' calculated surface energies exceed their liquids' measured surface tensions), were 1.3 J/m² too high on average, and their differences hardly beat predicting none (1.15 against 1.26 J/m²). The work functions of 41 faces, nearly all of elements, were 0.31 eV off, and 0.11 eV too low on average. Works between other compounds, and the distance, are unchecked. About a fifth of the library was added after this comparison: most of its magnets, ordered alloys and semimetals, every crystal of over 24 atoms, and those with Pr, Nd or a noble gas.", "properties": {"work of separation": {"bar": "missed, with an error in a change of 1.18 J/m², against a bar of 0.45 and 1.44 for predicting no change", "least_change_taken_as_resolved": "1.45 J/m²"}, "contact potential": {"bar": "missed, with an error in a change of 0.41 eV, against a bar of 0.30 and 0.82 for predicting no change", "least_change_taken_as_resolved": "0.45 eV"}}}, "warnings": ["The 4f electrons of Nd are held in the core, as for a trivalent atom, by pslibrary's PAW files with an added f projector that was set by agreement with VASP.", "Nothing tests how far the two crystals would react in time, or whether this interface could be grown. Other faces, endings or oxygen contents can give very different values."], "caution": "Some of these results are doubtful; see the notes after them.", "substrate": {"formula": "Bi3Se4", "space_group": "R-3m", "lattice_lengths_A": [4.327, 4.327, 37.874], "face": "(0001)", "cells_in_the_ending": 1, "outer_planes_before_relaxing": "Se, Bi at 1.4 Å", "on_the_relaxed_bare_face": "each element's outermost atom lies at a depth of 0.0 Å for Se and 1.4 Å for Bi", "bare_work_function_eV": 4.68}, "film": {"formula": "NdHg", "space_group": "Pm-3m", "lattice_lengths_A": [3.8, 3.8, 3.8], "face": "(110)", "cells_in_the_ending": 1, "outer_planes_before_relaxing": "NdHg, NdHg at 2.7 Å", "on_the_relaxed_bare_face": "each element's outermost atom lies at a depth of 0.0 Å for Nd and 0.0 Å for Hg", "note": "The lattice lengths are the unstrained crystal's, and the bare levels the strained film's.", "bare_work_function_eV": 3.48}, "fit": "4 cells of NdHg(110) on 5 of Bi₃Se₄(0001), with [001] along [10-10], in 81.1 Å² and 75 atoms; the film is strained by +0.7% and −1.4% in the plane and +0.9% along its normal", "values": {"work_of_separation_J_per_m2": 1.88, "shortest_distance_across_A": 2.7, "contact_potential_eV": -1.21}, "standard_errors": {}, "definitions": {"work_of_separation_J_per_m2": "The energy to part the interface into two relaxed slabs, with the film still strained.", "shortest_distance_across_A": "The shortest distance between an atom of the substrate and one of the film.", "contact_potential_eV": "The film's work function less the substrate's, on the bare faces that join."}, "search": ["the learned potential PET-MAD, with D3's dispersion, relaxed 32 placings, and has a work of separation of 2.00 J/m² for this one", "Bi₃Se₄ ends, before relaxing and in one cell of its face, in Se, Bi at 1.4 Å", "NdHg ends, before relaxing and in one cell of its face, in NdHg, NdHg at 2.7 Å", "the potential has no spin, and was given La in place of Nd"], "other_endings": [], "bonding": "shortest distance across 2.70 Å (Hg–Se, the film's atom first); contacts within 1.17 times their covalent radii and 0.7 Å of both atoms' shortest: Hg–Se 2.5 per nm² at 2.70–2.81 Å, Nd–Se 14.8 per nm² at 2.82–3.22 Å, Hg–Bi 1.2 per nm² at 3.18 Å, Nd–Bi 1.2 per nm² at 3.47 Å", "structure": {"cell_A": [[0.0, 7.495, 0.0], [-10.818, -3.747, 0.0], [0.0, 0.0, 38.4]], "symbols": "Se Bi Se Bi Se Bi Se Se Bi Se Bi Se Bi Se Se Bi Se Bi Se Bi Se Se Bi Se Bi Se Bi Se Se Bi Se Bi Se Bi Se Nd Hg Nd Hg Nd Hg Nd Hg Nd Hg Nd Hg Nd Hg Nd Hg Nd Hg Nd Hg Nd Hg Nd Hg Nd Hg Nd Hg Nd Hg Nd Hg Nd Hg Nd Hg Nd Hg Nd Hg", "substrate_atoms": 35, "positions_from_the_learned_potential_A": [[-6.49, 3.75, 6.61], [-8.65, 2.5, 8.0], [-6.49, 1.25, 9.99], [-8.65, -0.0, 11.62], [-8.65, 2.5, 13.12], [-5.78, 1.28, 15.39], [-7.72, 0.45, 17.59], [-2.17, 3.75, 6.61], [-4.33, 2.5, 8.0], [-2.16, 1.25, 9.99], [-4.33, -0.0, 11.62], [-4.32, 2.54, 13.11], [-3.1, -0.22, 15.82], [-4.09, -0.27, 18.52], [-4.33, 0.0, 6.61], [-6.49, -1.25, 8.0], [-4.33, 5.0, 9.99], [-6.49, 3.75, 11.62], [-6.48, -1.28, 13.14], [-5.06, 4.16, 15.93], [-6.7, 4.14, 18.1], [-8.66, 0.0, 6.61], [-10.82, -1.25, 8.0], [-8.65, -2.5, 9.99], [0.0, 0.0, 11.62], [-0.05, 2.49, 13.16], [-0.22, 1.07, 15.92], [-0.07, 7.01, 18.38], [-0.0, 0.0, 6.61], [-2.16, 6.25, 8.0], [-0.0, 5.0, 9.99], [-2.16, 3.75, 11.62], [-2.16, 6.28, 13.11], [-10.74, 0.15, 17.19], [-2.8, 4.05, 17.59], [-1.87, 6.14, 31.79], [-9.99, 0.52, 31.55], [-9.98, 2.39, 28.79], [-1.87, 4.27, 29.07], [-1.87, 6.14, 26.05], [-9.98, 0.52, 26.05], [-10.02, 2.28, 23.29], [-1.85, 4.19, 23.21], [-2.12, 5.62, 20.11], [-10.34, -0.09, 20.47], [-7.28, 2.4, 31.79], [-4.58, 0.52, 31.55], [-4.58, 2.39, 28.79], [-7.28, 0.53, 29.07], [-7.28, 2.39, 26.05], [-4.57, 0.52, 26.05], [-4.63, 2.51, 23.43], [-7.24, 0.7, 22.7], [-8.33, 2.41, 19.66], [-4.37, 0.79, 21.05], [-1.87, 2.4, 31.79], [-9.99, -3.22, 31.55], [-9.98, -1.36, 28.79], [-1.87, 0.53, 29.07], [-1.87, 2.39, 26.05], [-9.98, -3.23, 26.05], [-9.76, -1.28, 23.32], [-1.9, 0.51, 23.1], [-1.94, 1.75, 19.03], [-10.39, -3.03, 20.98], [-7.28, -1.35, 31.79], [-4.58, 4.27, 31.55], [-4.58, -1.36, 28.79], [-7.28, 4.27, 29.07], [-7.28, -1.35, 26.05], [-4.57, 4.27, 26.05], [-4.69, -1.42, 23.31], [-7.36, 4.12, 22.7], [-6.73, -1.1, 19.85], [-4.82, 3.76, 20.61]], "relaxed_positions_A": [[-6.49, 3.75, 6.61], [-8.65, 2.5, 8.0], [-6.49, 1.25, 9.99], [-8.65, 0.0, 11.62], [-8.62, 2.49, 13.15], [-5.9, 1.26, 15.42], [-7.71, 0.46, 17.68], [-2.17, 3.75, 6.61], [-4.33, 2.5, 8.0], [-2.16, 1.25, 9.99], [-4.33, 0.0, 11.62], [-4.32, 2.51, 13.16], [-3.17, -0.18, 15.84], [-4.07, -0.31, 18.51], [-4.33, 0.0, 6.61], [-6.49, -1.25, 8.0], [-4.33, 5.0, 9.99], [-6.49, 3.75, 11.62], [-6.46, -1.28, 13.17], [-5.09, 4.12, 15.98], [-6.67, 4.13, 18.18], [-8.66, 0.0, 6.61], [-10.82, -1.25, 8.0], [-8.65, -2.5, 9.99], [0.0, 0.0, 11.62], [-0.04, 2.46, 13.17], [-0.26, 0.99, 15.97], [-0.07, 6.98, 18.42], [-0.0, 0.0, 6.61], [-2.16, 6.25, 8.0], [-0.0, 5.0, 9.99], [-2.16, 3.75, 11.62], [-2.15, 6.25, 13.13], [-10.7, 0.05, 17.23], [-2.73, 4.05, 17.61], [-1.9, 6.17, 31.54], [-10.02, 0.55, 31.3], [-10.01, 2.42, 28.54], [-1.9, 4.3, 28.82], [-1.9, 6.17, 25.8], [-10.01, 0.55, 25.8], [-10.04, 2.37, 23.16], [-1.84, 4.26, 23.13], [-2.16, 5.65, 20.13], [-10.4, -0.03, 20.4], [-7.31, 2.42, 31.54], [-4.61, 0.55, 31.3], [-4.6, 2.42, 28.54], [-7.3, 0.55, 28.82], [-7.31, 2.42, 25.8], [-4.6, 0.55, 25.8], [-4.59, 2.52, 23.25], [-7.29, 0.78, 22.62], [-8.28, 2.4, 19.74], [-4.52, 0.87, 20.89], [-1.9, 2.42, 31.54], [-10.02, -3.2, 31.3], [-10.01, -1.33, 28.54], [-1.9, 0.55, 28.82], [-1.9, 2.42, 25.8], [-10.01, -3.2, 25.8], [-9.75, -1.25, 23.12], [-1.94, 0.49, 22.83], [-1.99, 1.76, 19.1], [-10.33, -2.97, 20.85], [-7.31, -1.32, 31.54], [-4.61, 4.3, 31.3], [-4.6, -1.33, 28.54], [-7.3, 4.3, 28.82], [-7.31, -1.33, 25.8], [-4.6, 4.3, 25.8], [-4.76, -1.36, 23.14], [-7.34, 4.14, 22.57], [-6.83, -1.16, 19.94], [-4.76, 3.85, 20.54]], "largest_force_eV_per_A": 0.067}, "notes_on_the_results": {"warnings": ["The joined cell has rearranged, moving an atom of Bi in Bi₃Se₄ by 2.6 Å and an atom of Nd in NdHg by 1.5 Å, and another search could end elsewhere.", "The crystals have begun to react or mix, and the values include that. These atoms have lost at least half of their shortest bonds to their own crystal, and are bonded to the other: 2 Bi of Bi₃Se₄ (from Se to Nd), 1 Se of Bi₃Se₄ (from Bi to Hg), 1 Se of Bi₃Se₄ (from Bi to Nd) and 1 Bi of Bi₃Se₄ (from Se to Hg).", "In the joined cell, through much of the slab of NdHg, some distances between neighbours have changed by about 0.3 Å beyond any strain, so it may no longer have the structure that is named."]}, "run_times": ["structure search with the learned potential PET-MAD and D3 (75 atoms): 157 s on 16 vCPUs (AMD EPYC).", "r²SCAN+rVV10 relaxation of a slab in our DFT code, 3 runs (35 to 75 atoms): 32 to 240 s each on 16 vCPUs (AMD EPYC, Intel Xeon).", "r²SCAN+rVV10 single point of a slab in our DFT code, 3 runs (35 to 75 atoms): 20 to 383 s each on 16 vCPUs (AMD EPYC, Intel Xeon)."]}